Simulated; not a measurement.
{"material": "amorphous Zr₀.₈Ga₀.₂O₁.₉ on GaN", "family": "amorphous insulators on GaN and silicon carbide", "design": {"channel": "GaN", "host": "Zr", "guest": "Ga", "share": 0.2, "nitrogen": 0}, "what": "one periodic stack of amorphous Zr₀.₈Ga₀.₂O₁.₉ and GaN(0001), with two interfaces", "formula": "Ga128Zr32H18N120O85", "method": "Quenched from the melt with the learned potential PET-MAD, and partly relaxed in r²SCAN with the channel's inner planes held. The barriers use this stack's line-up, HSE06 edges for the channel, and dielectric-dependent PBE0 edges for the vibrating glass. The channel is two mirrored halves, whose backs are capped with hydrogen and face each other across a gap.", "check_against_measurements": {"summary": "Barriers for holes were compared with 18 photoemission values from three groups, mostly of simple oxides on GaN. A change of insulator within one group's values was 0.63 eV off, against 1.03 eV for predicting no change, but among the metal oxides alone it was hardly better than predicting no change. Barriers for electrons failed the same check (1.6 eV off, no better than no change), and oxynitrides, the interface's own dipole and the other properties are unchecked.", "properties": {"barrier for holes": {"bar": "missed, with an error in a change of 0.63 eV, where 0.5 was allowed and predicting no change gives 1.03", "least_change_taken_as_resolved": "0.65 eV"}}, "failed": {"barrier for electrons": "an error in a change of 1.63 eV, against a bar of 0.50 and 1.60 for predicting no change"}}, "known_limit": "Against 12 measured cases on GaN and SiC, ten of this method's conduction edges were within about 0.8 eV, as often high as low. MgO's was about 3 eV too low, and that of an oxide of Al and Ti 1.5 eV too high. So a change in the barrier for electrons between insulators was no better than predicting none.", "caveats": ["By our own rule, a cell is partly crystallised if its cations' strongest Bragg peak is over half a perfect crystal's. Glassy ones have 0.15 to 0.4 of it, and some lie between.", "The hybrid's gaps of these glasses can miss those of real films by about 2 eV either way. Silica's is 9.9 eV against a measured 8.9 (Afanas'ev and Stesmans, 2000), and MgO's barriers on GaN are 2.3 eV for holes and 0.1 for electrons, against a measured 1.2 and 2.8 (Supardan and colleagues, 2019)."], "against_photoemission": "This very pair wasn't compared. In the check's ZrO₂ on GaN, the insulator's conduction edge over the channel's valence edge is 0.32 eV below one group's measured value, and the barrier for holes is 0.75 eV above one group's measured value. This design may miss by another amount.", "quench_ps": 13.8, "partly_crystallised": false, "strongest_bragg_peak_of_the_cations": 0.24, "barriers_ev": {"electrons": 1.424, "holes": 0.954}, "r2scan_gap_at_one_k_point_ev": 2.404, "largest_force_left_ev_angstrom": 0.058, "structure_from_learned_potential": {"lattice_angstrom": [[9.567, 5.524, 0.0], [-9.567, 5.524, 0.0], [0.0, 0.0, 46.472]], "sites_fractional": [["Ga", 0.0059, 0.5026, 0.6041], ["Ga", 0.1707, 0.8347, 0.6061], ["Ga", 0.0011, 0.9972, 0.605], ["Ga", 0.1665, 0.3328, 0.6023], ["Ga", 0.3392, 0.6707, 0.6019], ["Ga", 0.3383, 0.1659, 0.6028], ["Ga", 0.4988, 0.4969, 0.6027], ["Ga", 0.6715, 0.837, 0.601], ["Ga", 0.5045, 0.003, 0.6045], ["Ga", 0.671, 0.335, 0.6045], ["Ga", 0.8289, 0.663, 0.6033], ["Ga", 0.8403, 0.173, 0.6044], ["N", 0.1703, 0.6702, 0.5901], ["N", 0.3355, 0.9977, 0.5903], ["N", 0.1679, 0.164, 0.5904], ["N", 0.3342, 0.5005, 0.5897], ["N", 0.5052, 0.8384, 0.5891], ["N", 0.5044, 0.3327, 0.5893], ["N", 0.6641, 0.6655, 0.5889], ["N", 0.8397, 0.0059, 0.59], ["N", 0.6705, 0.169, 0.5905], ["N", 0.8375, 0.5006, 0.5906], ["N", 0.0014, 0.8294, 0.5911], ["N", 0.0036, 0.3372, 0.5891], ["Ga", 0.1666, 0.6675, 0.5482], ["Ga", 0.3334, 0.9989, 0.5482], ["Ga", 0.1665, 0.1657, 0.5482], ["Ga", 0.3335, 0.5001, 0.5476], ["Ga", 0.5006, 0.8346, 0.5474], ["Ga", 0.5009, 0.333, 0.5477], ["Ga", 0.6662, 0.6662, 0.5473], ["Ga", 0.835, 0.0018, 0.548], ["Ga", 0.6671, 0.1669, 0.5484], ["Ga", 0.8339, 0.4998, 0.5483], ["Ga", 0.0008, 0.8329, 0.5486], ["Ga", 0.0001, 0.3339, 0.5476], ["N", 0.0, 0.5, 0.5341], ["N", 0.1667, 0.8333, 0.5341], ["N", 0.0, 0.0, 0.5341], ["N", 0.1667, 0.3333, 0.5341], ["N", 0.3333, 0.6667, 0.5341], ["N", 0.3333, 0.1667, 0.5341], ["N", 0.5, 0.5, 0.5341], ["N", 0.6667, 0.8333, 0.5341], ["N", 0.5, 0.0, 0.5341], ["N", 0.6667, 0.3333, 0.5341], ["N", 0.8333, 0.6667, 0.5341], ["N", 0.8333, 0.1667, 0.5341], ["Ga", 0.0, 0.5, 0.492], ["Ga", 0.1667, 0.8333, 0.492], ["Ga", 0.0, 0.0, 0.492], ["Ga", 0.1667, 0.3333, 0.492], ["Ga", 0.3333, 0.6667, 0.492], ["Ga", 0.3333, 0.1667, 0.492], ["Ga", 0.5, 0.5, 0.492], ["Ga", 0.6667, 0.8333, 0.492], ["Ga", 0.5, 0.0, 0.492], ["Ga", 0.6667, 0.3333, 0.492], ["Ga", 0.8333, 0.6667, 0.492], ["Ga", 0.8333, 0.1667, 0.492], ["N", 0.1667, 0.6667, 0.4782], ["N", 0.3333, 1.0, 0.4782], ["N", 0.1667, 0.1667, 0.4782], ["N", 0.3333, 0.5, 0.4782], ["N", 0.5, 0.8333, 0.4782], ["N", 0.5, 0.3333, 0.4782], ["N", 0.6667, 0.6667, 0.4782], ["N", 0.8333, 1.0, 0.4782], ["N", 0.6667, 0.1667, 0.4782], ["N", 0.8333, 0.5, 0.4782], ["N", 0.0, 0.8333, 0.4782], ["N", 1.0, 0.3333, 0.4782], ["Ga", 0.1667, 0.6667, 0.4361], ["Ga", 0.3333, 1.0, 0.4361], ["Ga", 0.1667, 0.1667, 0.4361], ["Ga", 0.3333, 0.5, 0.4361], ["Ga", 0.5, 0.8333, 0.4361], ["Ga", 0.5, 0.3333, 0.4361], ["Ga", 0.6667, 0.6667, 0.4361], ["Ga", 0.8333, 1.0, 0.4361], ["Ga", 0.6667, 0.1667, 0.4361], ["Ga", 0.8333, 0.5, 0.4361], ["Ga", 0.0, 0.8333, 0.4361], ["Ga", 1.0, 0.3333, 0.4361], ["N", 0.0, 0.5, 0.4223], ["N", 0.1667, 0.8333, 0.4223], ["N", 0.0, 0.0, 0.4223], ["N", 0.1667, 0.3333, 0.4223], ["N", 0.3333, 0.6667, 0.4223], ["N", 0.3333, 0.1667, 0.4223], ["N", 0.5, 0.5, 0.4223], ["N", 0.6667, 0.8333, 0.4223], ["N", 0.5, 0.0, 0.4223], ["N", 0.6667, 0.3333, 0.4223], ["N", 0.8333, 0.6667, 0.4223], ["N", 0.8333, 0.1667, 0.4223], ["Ga", 0.0, 0.5, 0.3802], ["Ga", 0.1667, 0.8333, 0.3802], ["Ga", 0.0, 0.0, 0.3802], ["Ga", 0.1667, 0.3333, 0.3802], ["Ga", 0.3333, 0.6667, 0.3802], ["Ga", 0.3333, 0.1667, 0.3802], ["Ga", 0.5, 0.5, 0.3802], ["Ga", 0.6667, 0.8333, 0.3802], ["Ga", 0.5, 0.0, 0.3802], ["Ga", 0.6667, 0.3333, 0.3802], ["Ga", 0.8333, 0.6667, 0.3802], ["Ga", 0.8333, 0.1667, 0.3802], ["N", 0.1667, 0.6667, 0.3664], ["N", 0.3333, 1.0, 0.3664], ["N", 0.1667, 0.1667, 0.3664], ["N", 0.3333, 0.5, 0.3664], ["N", 0.5, 0.8333, 0.3664], ["N", 0.5, 0.3333, 0.3664], ["N", 0.6667, 0.6667, 0.3664], ["N", 0.8333, 1.0, 0.3664], ["N", 0.6667, 0.1667, 0.3664], ["N", 0.8333, 0.5, 0.3664], ["N", 0.0, 0.8333, 0.3664], ["N", 1.0, 0.3333, 0.3664], ["H", 0.3333, 1.0, 0.3445], ["H", 0.1667, 0.1667, 0.3445], ["H", 0.3333, 0.5, 0.3445], ["H", 0.5, 0.8333, 0.3445], ["H", 0.6667, 0.6667, 0.3445], ["H", 0.6667, 0.1667, 0.3445], ["H", 0.8333, 0.5, 0.3445], ["H", 0.0, 0.8333, 0.3445], ["H", 1.0, 0.3333, 0.3445], ["Ga", 0.9986, 0.4994, 0.0022], ["Ga", 0.1668, 0.8288, 0.9989], ["Ga", 0.9963, 0.9979, 0.0021], ["Ga", 0.163, 0.3301, 0.0009], ["Ga", 0.3323, 0.6651, 0.9999], ["Ga", 0.3272, 0.1607, 0.9993], ["Ga", 0.4954, 0.4953, 0.0012], ["Ga", 0.6578, 0.8293, 0.9986], ["Ga", 0.4986, 0.0016, 0.0001], ["Ga", 0.6639, 0.3311, 0.9998], ["Ga", 0.8305, 0.6667, 0.0016], ["Ga", 0.8305, 0.1657, 0.9998], ["N", 0.1669, 0.6653, 0.0144], ["N", 0.3289, 0.9965, 0.014], ["N", 0.1633, 0.1641, 0.0144], ["N", 0.3304, 0.4975, 0.014], ["N", 0.4969, 0.833, 0.0133], ["N", 0.4954, 0.3277, 0.0133], ["N", 0.6616, 0.665, 0.0139], ["N", 0.8262, 0.9957, 0.0134], ["N", 0.665, 0.167, 0.0142], ["N", 0.8298, 0.4997, 0.0142], ["N", 0.0003, 0.831, 0.0134], ["N", 0.9985, 0.3313, 0.0144], ["Ga", 0.1674, 0.6672, 0.056], ["Ga", 0.3327, 0.9995, 0.0556], ["Ga", 0.167, 0.1667, 0.0561], ["Ga", 0.3329, 0.4999, 0.056], ["Ga", 0.4999, 0.8335, 0.0555], ["Ga", 0.4994, 0.332, 0.0556], ["Ga", 0.6659, 0.667, 0.0559], ["Ga", 0.8317, 0.9994, 0.0556], ["Ga", 0.6665, 0.1668, 0.0558], ["Ga", 0.8326, 0.4997, 0.0561], ["Ga", 0.001, 0.833, 0.0558], ["Ga", 0.9999, 0.3327, 0.0561], ["N", 0.0, 0.5, 0.0697], ["N", 0.1667, 0.8333, 0.0697], ["N", 0.0, 0.0, 0.0697], ["N", 0.1667, 0.3333, 0.0697], ["N", 0.3333, 0.6667, 0.0697], ["N", 0.3333, 0.1667, 0.0697], ["N", 0.5, 0.5, 0.0697], ["N", 0.6667, 0.8333, 0.0697], ["N", 0.5, 0.0, 0.0697], ["N", 0.6667, 0.3333, 0.0697], ["N", 0.8333, 0.6667, 0.0697], ["N", 0.8333, 0.1667, 0.0697], ["Ga", 0.0, 0.5, 0.1118], ["Ga", 0.1667, 0.8333, 0.1118], ["Ga", 0.0, 0.0, 0.1118], ["Ga", 0.1667, 0.3333, 0.1118], ["Ga", 0.3333, 0.6667, 0.1118], ["Ga", 0.3333, 0.1667, 0.1118], ["Ga", 0.5, 0.5, 0.1118], ["Ga", 0.6667, 0.8333, 0.1118], ["Ga", 0.5, 0.0, 0.1118], ["Ga", 0.6667, 0.3333, 0.1118], ["Ga", 0.8333, 0.6667, 0.1118], ["Ga", 0.8333, 0.1667, 0.1118], ["N", 0.1667, 0.6667, 0.1255], ["N", 0.3333, 1.0, 0.1255], ["N", 0.1667, 0.1667, 0.1255], ["N", 0.3333, 0.5, 0.1255], ["N", 0.5, 0.8333, 0.1255], ["N", 0.5, 0.3333, 0.1255], ["N", 0.6667, 0.6667, 0.1255], ["N", 0.8333, 1.0, 0.1255], ["N", 0.6667, 0.1667, 0.1255], ["N", 0.8333, 0.5, 0.1255], ["N", 0.0, 0.8333, 0.1255], ["N", 1.0, 0.3333, 0.1255], ["Ga", 0.1667, 0.6667, 0.1677], ["Ga", 0.3333, 1.0, 0.1677], ["Ga", 0.1667, 0.1667, 0.1677], ["Ga", 0.3333, 0.5, 0.1677], ["Ga", 0.5, 0.8333, 0.1677], ["Ga", 0.5, 0.3333, 0.1677], ["Ga", 0.6667, 0.6667, 0.1677], ["Ga", 0.8333, 1.0, 0.1677], ["Ga", 0.6667, 0.1667, 0.1677], ["Ga", 0.8333, 0.5, 0.1677], ["Ga", 0.0, 0.8333, 0.1677], ["Ga", 1.0, 0.3333, 0.1677], ["N", 0.0, 0.5, 0.1814], ["N", 0.1667, 0.8333, 0.1814], ["N", 0.0, 0.0, 0.1814], ["N", 0.1667, 0.3333, 0.1814], ["N", 0.3333, 0.6667, 0.1814], ["N", 0.3333, 0.1667, 0.1814], ["N", 0.5, 0.5, 0.1814], ["N", 0.6667, 0.8333, 0.1814], ["N", 0.5, 0.0, 0.1814], ["N", 0.6667, 0.3333, 0.1814], ["N", 0.8333, 0.6667, 0.1814], ["N", 0.8333, 0.1667, 0.1814], ["Ga", 0.0, 0.5, 0.2235], ["Ga", 0.1667, 0.8333, 0.2235], ["Ga", 0.0, 0.0, 0.2235], ["Ga", 0.1667, 0.3333, 0.2235], ["Ga", 0.3333, 0.6667, 0.2235], ["Ga", 0.3333, 0.1667, 0.2235], ["Ga", 0.5, 0.5, 0.2235], ["Ga", 0.6667, 0.8333, 0.2235], ["Ga", 0.5, 0.0, 0.2235], ["Ga", 0.6667, 0.3333, 0.2235], ["Ga", 0.8333, 0.6667, 0.2235], ["Ga", 0.8333, 0.1667, 0.2235], ["N", 0.1667, 0.6667, 0.2373], ["N", 0.3333, 1.0, 0.2373], ["N", 0.1667, 0.1667, 0.2373], ["N", 0.3333, 0.5, 0.2373], ["N", 0.5, 0.8333, 0.2373], ["N", 0.5, 0.3333, 0.2373], ["N", 0.6667, 0.6667, 0.2373], ["N", 0.8333, 1.0, 0.2373], ["N", 0.6667, 0.1667, 0.2373], ["N", 0.8333, 0.5, 0.2373], ["N", 0.0, 0.8333, 0.2373], ["N", 1.0, 0.3333, 0.2373], ["H", 0.3333, 1.0, 0.2593], ["H", 0.1667, 0.1667, 0.2593], ["H", 0.3333, 0.5, 0.2593], ["H", 0.5, 0.8333, 0.2593], ["H", 0.6667, 0.6667, 0.2593], ["H", 0.6667, 0.1667, 0.2593], ["H", 0.8333, 0.5, 0.2593], ["H", 0.0, 0.8333, 0.2593], ["H", 1.0, 0.3333, 0.2593], ["O", 0.5672, 0.2024, 0.829], ["Zr", 0.054, 0.7812, 0.7751], ["O", 0.8704, 0.4082, 0.8407], ["O", 0.456, 0.1212, 0.9017], ["O", 0.5732, 0.3606, 0.8725], ["Zr", 0.843, 0.34, 0.9369], ["O", 0.4399, 0.4821, 0.8511], ["Zr", 0.1229, 0.1388, 0.9331], ["O", 0.5061, 0.6792, 0.8023], ["O", 0.9769, 0.1377, 0.9092], ["Zr", 0.6254, 0.4698, 0.6685], ["O", 0.6757, 0.5158, 0.8248], ["O", 0.0025, 0.5109, 0.9628], ["O", 0.1769, 0.8947, 0.8548], ["Zr", 0.5351, 0.8173, 0.8321], ["Zr", 0.7783, 0.0209, 0.7304], ["Zr", 0.8067, 0.4755, 0.8013], ["O", 0.1752, 0.3164, 0.9608], ["O", 0.4266, 0.7296, 0.7393], ["Zr", 0.3884, 0.8912, 0.7392], ["O", 0.4901, 0.481, 0.9607], ["O", 0.9607, 0.1701, 0.7449], ["O", 0.0139, 0.6221, 0.8045], ["Zr", 0.1646, 0.6339, 0.9347], ["O", 0.3972, 0.0412, 0.771], ["O", 0.4737, 0.4521, 0.6416], ["Ga", 0.1859, 0.6209, 0.7984], ["Zr", 0.7765, 0.7142, 0.7344], ["Zr", 0.6765, 0.5237, 0.9369], ["O", 0.0265, 0.453, 0.9127], ["Zr", 0.3469, 0.0212, 0.6752], ["O", 0.6825, 0.3483, 0.6452], ["O", 0.5675, 0.5867, 0.7417], ["O", 0.0168, 0.1544, 0.8062], ["Ga", 0.2008, 0.6806, 0.6605], ["O", 0.1045, 0.9408, 0.7995], ["O", 0.2781, 0.4501, 0.7519], ["O", 0.6146, 0.9816, 0.8058], ["O", 0.1576, 0.3215, 0.6421], ["O", 0.7724, 0.6391, 0.6419], ["O", 0.0947, 0.7125, 0.8989], ["O", 0.5215, 0.0152, 0.6448], ["O", 0.0047, 0.8576, 0.7394], ["O", 0.8593, 0.2163, 0.6431], ["O", 0.5329, 0.6836, 0.6883], ["O", 0.359, 0.701, 0.6412], ["Zr", 0.6037, 0.1315, 0.7871], ["Zr", 0.8341, 0.0065, 0.8814], ["Ga", 0.542, 0.7079, 0.7652], ["O", 0.3101, 0.188, 0.8533], ["O", 0.8421, 0.6262, 0.7677], ["O", 0.8658, 0.6529, 0.8674], ["Zr", 0.6592, 0.609, 0.8644], ["O", 0.2235, 0.1685, 0.7481], ["Ga", 0.3747, 0.1965, 0.7695], ["O", 0.3874, 0.8637, 0.6926], ["O", 0.2938, 0.1276, 0.9601], ["O", 0.3406, 0.1552, 0.6424], ["O", 0.1031, 0.3095, 0.8554], ["O", 0.0445, 0.5216, 0.6437], ["O", 0.8684, 0.3029, 0.6958], ["O", 0.7753, 0.2802, 0.8956], ["Zr", 0.5248, 0.8341, 0.6686], ["Zr", 0.1318, 0.2785, 0.7695], ["O", 0.3037, 0.3125, 0.9102], ["O", 0.3164, 0.7453, 0.8237], ["Zr", 0.6132, 0.1588, 0.8686], ["O", 0.8339, 0.1945, 0.9615], ["O", 0.449, 0.4038, 0.6949], ["O", 0.6805, 0.8458, 0.641], ["O", 0.7646, 0.6282, 0.6955], ["Ga", 0.8217, 0.851, 0.9453], ["O", 0.3331, 0.6455, 0.9602], ["Zr", 0.8168, 0.8171, 0.6654], ["O", 0.6076, 0.0332, 0.747], ["Zr", 0.34, 0.9943, 0.9367], ["O", 0.2964, 0.2503, 0.8005], ["O", 0.1949, 0.0891, 0.6867], ["O", 0.1646, 0.0017, 0.9122], ["Zr", 0.9363, 0.5074, 0.8794], ["O", 0.8198, 0.5137, 0.9151], ["O", 0.2146, 0.7451, 0.7659], ["Ga", 0.3969, 0.2429, 0.8888], ["O", 0.526, 0.1839, 0.6887], ["O", 0.1483, 0.5717, 0.8628], ["O", 0.6822, 0.0113, 0.6907], ["O", 0.1124, 0.4291, 0.7979], ["O", 0.5567, 0.3166, 0.7828], ["Zr", 0.7004, 0.1893, 0.6711], ["O", 0.9795, 0.9935, 0.9622], ["Zr", 0.134, 0.0817, 0.8285], ["Zr", 0.0447, 0.3746, 0.6732], ["O", 0.8034, 0.2963, 0.7896], ["O", 0.1846, 0.8114, 0.9589], ["O", 0.8106, 0.6851, 0.9613], ["O", 0.3491, 0.8198, 0.9139], ["O", 0.9862, 0.9837, 0.8588], ["O", 0.4823, 0.9541, 0.8594], ["O", 0.595, 0.6088, 0.9075], ["O", 0.6833, 0.3628, 0.96], ["Zr", 0.0237, 0.8459, 0.8841], ["O", 0.1959, 0.8368, 0.6472], ["O", 0.193, 0.5709, 0.6911], ["O", 0.7907, 0.1234, 0.8529], ["O", 0.1885, 0.3445, 0.6965], ["O", 0.2996, 0.5477, 0.9137], ["O", 0.6499, 0.8187, 0.9576], ["Zr", 0.2727, 0.4822, 0.8713], ["O", 0.427, 0.7035, 0.8727], ["O", 0.9734, 0.9518, 0.6435], ["O", 0.8378, 0.8962, 0.7058], ["O", 0.2712, 0.9594, 0.7188], ["O", 0.4906, 0.0175, 0.9613], ["O", 0.6945, 0.8, 0.8542], ["Ga", 0.1438, 0.0198, 0.7231], ["Zr", 0.9555, 0.2802, 0.8277], ["Zr", 0.2784, 0.7926, 0.8661], ["O", 0.7271, 0.8538, 0.7564], ["Zr", 0.5005, 0.7622, 0.9172], ["O", 0.654, 0.9361, 0.9036], ["Zr", 0.2872, 0.2825, 0.6674], ["Zr", 0.3693, 0.5314, 0.7144], ["O", 0.8623, 0.8524, 0.9075], ["Zr", 0.4806, 0.335, 0.8271], ["Ga", 0.3315, 0.4482, 0.9417]]}, "structure_after_r2scan": {"lattice_angstrom": [[9.567, 5.524, 0.0], [-9.567, 5.524, 0.0], [0.0, 0.0, 46.472]], "sites_fractional": [["Ga", 0.0075, 0.5045, 0.6043], ["Ga", 0.1716, 0.8359, 0.6059], ["Ga", 0.0024, 0.999, 0.6047], ["Ga", 0.1671, 0.334, 0.6021], ["Ga", 0.34, 0.6722, 0.6019], ["Ga", 0.3388, 0.1673, 0.6028], ["Ga", 0.4993, 0.4985, 0.6026], ["Ga", 0.6725, 0.8388, 0.6013], ["Ga", 0.5055, 0.0047, 0.6044], ["Ga", 0.6713, 0.3371, 0.6047], ["Ga", 0.83, 0.6651, 0.6033], ["Ga", 0.841, 0.1747, 0.6045], ["N", 0.1714, 0.6717, 0.59], ["N", 0.3364, 0.9992, 0.5903], ["N", 0.1691, 0.1658, 0.5902], ["N", 0.3348, 0.502, 0.5895], ["N", 0.5064, 0.8401, 0.5891], ["N", 0.5052, 0.3342, 0.5893], ["N", 0.6651, 0.6674, 0.589], ["N", 0.8405, 0.0074, 0.59], ["N", 0.6715, 0.1714, 0.5906], ["N", 0.8385, 0.5023, 0.5909], ["N", 0.0024, 0.831, 0.591], ["N", 0.0044, 0.3389, 0.5892], ["Ga", 0.1667, 0.6676, 0.5482], ["Ga", 0.3335, 0.9991, 0.5483], ["Ga", 0.1666, 0.166, 0.5481], ["Ga", 0.3335, 0.5003, 0.5476], ["Ga", 0.5009, 0.8349, 0.5475], ["Ga", 0.5011, 0.3332, 0.5477], ["Ga", 0.6663, 0.6665, 0.5474], ["Ga", 0.8351, 0.002, 0.548], ["Ga", 0.6673, 0.1674, 0.5485], ["Ga", 0.8341, 0.5, 0.5484], ["Ga", 0.0009, 0.833, 0.5486], ["Ga", 0.0002, 0.3342, 0.5477], ["N", 0.0, 0.5, 0.5341], ["N", 0.1667, 0.8333, 0.5341], ["N", 0.0, 0.0, 0.5341], ["N", 0.1667, 0.3333, 0.5341], ["N", 0.3333, 0.6667, 0.5341], ["N", 0.3333, 0.1667, 0.5341], ["N", 0.5, 0.5, 0.5341], ["N", 0.6667, 0.8333, 0.5341], ["N", 0.5, 0.0, 0.5341], ["N", 0.6667, 0.3333, 0.5341], ["N", 0.8333, 0.6667, 0.5341], ["N", 0.8333, 0.1667, 0.5341], ["Ga", 0.0, 0.5, 0.492], ["Ga", 0.1667, 0.8333, 0.492], ["Ga", 0.0, 0.0, 0.492], ["Ga", 0.1667, 0.3333, 0.492], ["Ga", 0.3333, 0.6667, 0.492], ["Ga", 0.3333, 0.1667, 0.492], ["Ga", 0.5, 0.5, 0.492], ["Ga", 0.6667, 0.8333, 0.492], ["Ga", 0.5, 0.0, 0.492], ["Ga", 0.6667, 0.3333, 0.492], ["Ga", 0.8333, 0.6667, 0.492], ["Ga", 0.8333, 0.1667, 0.492], ["N", 0.1667, 0.6667, 0.4782], ["N", 0.3333, 1.0, 0.4782], ["N", 0.1667, 0.1667, 0.4782], ["N", 0.3333, 0.5, 0.4782], ["N", 0.5, 0.8333, 0.4782], ["N", 0.5, 0.3333, 0.4782], ["N", 0.6667, 0.6667, 0.4782], ["N", 0.8333, 1.0, 0.4782], ["N", 0.6667, 0.1667, 0.4782], ["N", 0.8333, 0.5, 0.4782], ["N", 0.0, 0.8333, 0.4782], ["N", 1.0, 0.3333, 0.4782], ["Ga", 0.1667, 0.6667, 0.4361], ["Ga", 0.3333, 1.0, 0.4361], ["Ga", 0.1667, 0.1667, 0.4361], ["Ga", 0.3333, 0.5, 0.4361], ["Ga", 0.5, 0.8333, 0.4361], ["Ga", 0.5, 0.3333, 0.4361], ["Ga", 0.6667, 0.6667, 0.4361], ["Ga", 0.8333, 1.0, 0.4361], ["Ga", 0.6667, 0.1667, 0.4361], ["Ga", 0.8333, 0.5, 0.4361], ["Ga", 0.0, 0.8333, 0.4361], ["Ga", 1.0, 0.3333, 0.4361], ["N", 0.0, 0.5, 0.4223], ["N", 0.1667, 0.8333, 0.4223], ["N", 0.0, 0.0, 0.4223], ["N", 0.1667, 0.3333, 0.4223], ["N", 0.3333, 0.6667, 0.4223], ["N", 0.3333, 0.1667, 0.4223], ["N", 0.5, 0.5, 0.4223], ["N", 0.6667, 0.8333, 0.4223], ["N", 0.5, 0.0, 0.4223], ["N", 0.6667, 0.3333, 0.4223], ["N", 0.8333, 0.6667, 0.4223], ["N", 0.8333, 0.1667, 0.4223], ["Ga", 0.0, 0.5, 0.3802], ["Ga", 0.1667, 0.8333, 0.3802], ["Ga", 0.0, 0.0, 0.3802], ["Ga", 0.1667, 0.3333, 0.3802], ["Ga", 0.3333, 0.6667, 0.3802], ["Ga", 0.3333, 0.1667, 0.3802], ["Ga", 0.5, 0.5, 0.3802], ["Ga", 0.6667, 0.8333, 0.3802], ["Ga", 0.5, 0.0, 0.3802], ["Ga", 0.6667, 0.3333, 0.3802], ["Ga", 0.8333, 0.6667, 0.3802], ["Ga", 0.8333, 0.1667, 0.3802], ["N", 0.1667, 0.6667, 0.3664], ["N", 0.3333, 1.0, 0.3664], ["N", 0.1667, 0.1667, 0.3664], ["N", 0.3333, 0.5, 0.3664], ["N", 0.5, 0.8333, 0.3664], ["N", 0.5, 0.3333, 0.3664], ["N", 0.6667, 0.6667, 0.3664], ["N", 0.8333, 1.0, 0.3664], ["N", 0.6667, 0.1667, 0.3664], ["N", 0.8333, 0.5, 0.3664], ["N", 0.0, 0.8333, 0.3664], ["N", 1.0, 0.3333, 0.3664], ["H", 0.3333, 1.0, 0.3445], ["H", 0.1667, 0.1667, 0.3445], ["H", 0.3333, 0.5, 0.3445], ["H", 0.5, 0.8333, 0.3445], ["H", 0.6667, 0.6667, 0.3445], ["H", 0.6667, 0.1667, 0.3445], ["H", 0.8333, 0.5, 0.3445], ["H", 0.0, 0.8333, 0.3445], ["H", 1.0, 0.3333, 0.3445], ["Ga", 0.9975, 0.4995, 0.002], ["Ga", 0.1667, 0.8288, 0.9987], ["Ga", 0.9961, 0.9983, 0.0014], ["Ga", 0.1618, 0.3288, 0.0012], ["Ga", 0.3304, 0.6633, 0.0009], ["Ga", 0.3268, 0.1606, 0.999], ["Ga", 0.4953, 0.4953, 0.0015], ["Ga", 0.6576, 0.8295, 0.9979], ["Ga", 0.4983, 0.0017, 0.9999], ["Ga", 0.663, 0.3316, 0.9999], ["Ga", 0.8303, 0.6672, 0.0011], ["Ga", 0.8298, 0.1661, 0.9995], ["N", 0.1658, 0.6652, 0.0146], ["N", 0.3287, 0.9966, 0.0139], ["N", 0.1629, 0.1632, 0.0143], ["N", 0.3298, 0.4959, 0.0145], ["N", 0.4967, 0.8326, 0.0131], ["N", 0.4945, 0.3275, 0.0134], ["N", 0.6615, 0.6656, 0.0137], ["N", 0.8259, 0.9958, 0.013], ["N", 0.6645, 0.1673, 0.014], ["N", 0.8292, 0.5003, 0.0142], ["N", 0.0002, 0.8316, 0.0131], ["N", 0.9978, 0.3316, 0.0143], ["Ga", 0.167, 0.6672, 0.0561], ["Ga", 0.3326, 0.9995, 0.0555], ["Ga", 0.1669, 0.1664, 0.056], ["Ga", 0.3328, 0.4995, 0.0562], ["Ga", 0.5002, 0.8338, 0.0554], ["Ga", 0.4991, 0.3318, 0.0556], ["Ga", 0.6659, 0.6672, 0.0558], ["Ga", 0.8316, 0.9994, 0.0553], ["Ga", 0.6664, 0.1669, 0.0557], ["Ga", 0.8324, 0.4999, 0.056], ["Ga", 0.001, 0.8331, 0.0556], ["Ga", 0.9997, 0.3328, 0.056], ["N", 0.0, 0.5, 0.0697], ["N", 0.1667, 0.8333, 0.0697], ["N", 0.0, 0.0, 0.0697], ["N", 0.1667, 0.3333, 0.0697], ["N", 0.3333, 0.6667, 0.0697], ["N", 0.3333, 0.1667, 0.0697], ["N", 0.5, 0.5, 0.0697], ["N", 0.6667, 0.8333, 0.0697], ["N", 0.5, 0.0, 0.0697], ["N", 0.6667, 0.3333, 0.0697], ["N", 0.8333, 0.6667, 0.0697], ["N", 0.8333, 0.1667, 0.0697], ["Ga", 0.0, 0.5, 0.1118], ["Ga", 0.1667, 0.8333, 0.1118], ["Ga", 0.0, 0.0, 0.1118], ["Ga", 0.1667, 0.3333, 0.1118], ["Ga", 0.3333, 0.6667, 0.1118], ["Ga", 0.3333, 0.1667, 0.1118], ["Ga", 0.5, 0.5, 0.1118], ["Ga", 0.6667, 0.8333, 0.1118], ["Ga", 0.5, 0.0, 0.1118], ["Ga", 0.6667, 0.3333, 0.1118], ["Ga", 0.8333, 0.6667, 0.1118], ["Ga", 0.8333, 0.1667, 0.1118], ["N", 0.1667, 0.6667, 0.1255], ["N", 0.3333, 1.0, 0.1255], ["N", 0.1667, 0.1667, 0.1255], ["N", 0.3333, 0.5, 0.1255], ["N", 0.5, 0.8333, 0.1255], ["N", 0.5, 0.3333, 0.1255], ["N", 0.6667, 0.6667, 0.1255], ["N", 0.8333, 1.0, 0.1255], ["N", 0.6667, 0.1667, 0.1255], ["N", 0.8333, 0.5, 0.1255], ["N", 0.0, 0.8333, 0.1255], ["N", 1.0, 0.3333, 0.1255], ["Ga", 0.1667, 0.6667, 0.1677], ["Ga", 0.3333, 1.0, 0.1677], ["Ga", 0.1667, 0.1667, 0.1677], ["Ga", 0.3333, 0.5, 0.1677], ["Ga", 0.5, 0.8333, 0.1677], ["Ga", 0.5, 0.3333, 0.1677], ["Ga", 0.6667, 0.6667, 0.1677], ["Ga", 0.8333, 1.0, 0.1677], ["Ga", 0.6667, 0.1667, 0.1677], ["Ga", 0.8333, 0.5, 0.1677], ["Ga", 0.0, 0.8333, 0.1677], ["Ga", 1.0, 0.3333, 0.1677], ["N", 0.0, 0.5, 0.1814], ["N", 0.1667, 0.8333, 0.1814], ["N", 0.0, 0.0, 0.1814], ["N", 0.1667, 0.3333, 0.1814], ["N", 0.3333, 0.6667, 0.1814], ["N", 0.3333, 0.1667, 0.1814], ["N", 0.5, 0.5, 0.1814], ["N", 0.6667, 0.8333, 0.1814], ["N", 0.5, 0.0, 0.1814], ["N", 0.6667, 0.3333, 0.1814], ["N", 0.8333, 0.6667, 0.1814], ["N", 0.8333, 0.1667, 0.1814], ["Ga", 0.0, 0.5, 0.2235], ["Ga", 0.1667, 0.8333, 0.2235], ["Ga", 0.0, 0.0, 0.2235], ["Ga", 0.1667, 0.3333, 0.2235], ["Ga", 0.3333, 0.6667, 0.2235], ["Ga", 0.3333, 0.1667, 0.2235], ["Ga", 0.5, 0.5, 0.2235], ["Ga", 0.6667, 0.8333, 0.2235], ["Ga", 0.5, 0.0, 0.2235], ["Ga", 0.6667, 0.3333, 0.2235], ["Ga", 0.8333, 0.6667, 0.2235], ["Ga", 0.8333, 0.1667, 0.2235], ["N", 0.1667, 0.6667, 0.2373], ["N", 0.3333, 1.0, 0.2373], ["N", 0.1667, 0.1667, 0.2373], ["N", 0.3333, 0.5, 0.2373], ["N", 0.5, 0.8333, 0.2373], ["N", 0.5, 0.3333, 0.2373], ["N", 0.6667, 0.6667, 0.2373], ["N", 0.8333, 1.0, 0.2373], ["N", 0.6667, 0.1667, 0.2373], ["N", 0.8333, 0.5, 0.2373], ["N", 0.0, 0.8333, 0.2373], ["N", 1.0, 0.3333, 0.2373], ["H", 0.3333, 1.0, 0.2593], ["H", 0.1667, 0.1667, 0.2593], ["H", 0.3333, 0.5, 0.2593], ["H", 0.5, 0.8333, 0.2593], ["H", 0.6667, 0.6667, 0.2593], ["H", 0.6667, 0.1667, 0.2593], ["H", 0.8333, 0.5, 0.2593], ["H", 0.0, 0.8333, 0.2593], ["H", 1.0, 0.3333, 0.2593], ["O", 0.5678, 0.2033, 0.8289], ["Zr", 0.0553, 0.797, 0.7771], ["O", 0.8721, 0.416, 0.8403], ["O", 0.4535, 0.1207, 0.9015], ["O", 0.5713, 0.3571, 0.8722], ["Zr", 0.838, 0.3409, 0.937], ["O", 0.4426, 0.4832, 0.8512], ["Zr", 0.1286, 0.1452, 0.9323], ["O", 0.5093, 0.6831, 0.8019], ["O", 0.9817, 0.1417, 0.9083], ["Zr", 0.6266, 0.4782, 0.6687], ["O", 0.676, 0.5199, 0.8251], ["O", 0.9988, 0.512, 0.9628], ["O", 0.1783, 0.884, 0.8554], ["Zr", 0.5351, 0.8202, 0.8314], ["Zr", 0.7764, 0.0252, 0.7299], ["Zr", 0.8073, 0.4835, 0.801], ["O", 0.1747, 0.316, 0.9612], ["O", 0.4258, 0.7366, 0.7387], ["Zr", 0.3875, 0.8973, 0.739], ["O", 0.4867, 0.4829, 0.961], ["O", 0.9605, 0.1785, 0.7426], ["O", 0.0146, 0.6321, 0.8047], ["Zr", 0.161, 0.6331, 0.9344], ["O", 0.3985, 0.0516, 0.7703], ["O", 0.4744, 0.4566, 0.6414], ["Ga", 0.1845, 0.629, 0.7979], ["Zr", 0.7773, 0.7209, 0.7347], ["Zr", 0.6717, 0.5253, 0.9371], ["O", 0.0211, 0.4522, 0.913], ["Zr", 0.3432, 0.0225, 0.6749], ["O", 0.6799, 0.3525, 0.6454], ["O", 0.5674, 0.5926, 0.7408], ["O", 0.0088, 0.1655, 0.803], ["Ga", 0.2051, 0.6858, 0.6611], ["O", 0.1037, 0.9587, 0.8008], ["O", 0.2801, 0.4613, 0.7512], ["O", 0.61, 0.9844, 0.8055], ["O", 0.158, 0.3234, 0.6417], ["O", 0.7756, 0.6455, 0.6419], ["O", 0.0917, 0.7089, 0.8993], ["O", 0.523, 0.0189, 0.6444], ["O", 0.0057, 0.8663, 0.7405], ["O", 0.8589, 0.2193, 0.643], ["O", 0.5329, 0.6883, 0.6878], ["O", 0.3611, 0.7054, 0.6409], ["Zr", 0.6042, 0.1376, 0.7867], ["Zr", 0.8384, 0.0119, 0.8804], ["Ga", 0.5384, 0.7104, 0.7646], ["O", 0.3097, 0.1876, 0.8524], ["O", 0.8428, 0.6382, 0.7688], ["O", 0.8662, 0.6564, 0.8673], ["Zr", 0.6614, 0.6151, 0.864], ["O", 0.224, 0.1767, 0.7477], ["Ga", 0.3748, 0.2061, 0.7696], ["O", 0.382, 0.8626, 0.6917], ["O", 0.2958, 0.1291, 0.9598], ["O", 0.3394, 0.1577, 0.6422], ["O", 0.1163, 0.3008, 0.8513], ["O", 0.0484, 0.5257, 0.6438], ["O", 0.8672, 0.312, 0.695], ["O", 0.7732, 0.2815, 0.8953], ["Zr", 0.5256, 0.8397, 0.6683], ["Zr", 0.1293, 0.2877, 0.7672], ["O", 0.3, 0.3159, 0.908], ["O", 0.3157, 0.7435, 0.8241], ["Zr", 0.6103, 0.1588, 0.8686], ["O", 0.8328, 0.1962, 0.9612], ["O", 0.4492, 0.4083, 0.6946], ["O", 0.6838, 0.8515, 0.6412], ["O", 0.7663, 0.6346, 0.6957], ["Ga", 0.8243, 0.8543, 0.9445], ["O", 0.3242, 0.6334, 0.9615], ["Zr", 0.8215, 0.8239, 0.6654], ["O", 0.6069, 0.0392, 0.7467], ["Zr", 0.3404, 0.9938, 0.9364], ["O", 0.2992, 0.2639, 0.8], ["O", 0.1952, 0.0929, 0.6866], ["O", 0.166, 0.003, 0.912], ["Zr", 0.9321, 0.508, 0.8798], ["O", 0.8122, 0.5128, 0.9149], ["O", 0.2159, 0.7594, 0.7668], ["Ga", 0.3938, 0.2418, 0.8882], ["O", 0.5231, 0.1814, 0.6891], ["O", 0.1466, 0.5601, 0.8633], ["O", 0.6813, 0.0162, 0.6905], ["O", 0.1094, 0.438, 0.7962], ["O", 0.5581, 0.3228, 0.7832], ["Zr", 0.6991, 0.1946, 0.671], ["O", 0.9818, 0.9975, 0.9615], ["Zr", 0.1306, 0.1087, 0.828], ["Zr", 0.0439, 0.3761, 0.6729], ["O", 0.8042, 0.3036, 0.7896], ["O", 0.1858, 0.8109, 0.9591], ["O", 0.8098, 0.6867, 0.961], ["O", 0.3494, 0.8176, 0.9141], ["O", 0.9898, 0.9869, 0.8581], ["O", 0.4819, 0.9525, 0.8597], ["O", 0.5949, 0.6137, 0.9073], ["O", 0.6798, 0.3649, 0.9603], ["Zr", 0.0277, 0.8495, 0.8831], ["O", 0.1977, 0.8396, 0.6467], ["O", 0.197, 0.5718, 0.6907], ["O", 0.7994, 0.1328, 0.8522], ["O", 0.1865, 0.3447, 0.6962], ["O", 0.2948, 0.5485, 0.9139], ["O", 0.6509, 0.8199, 0.9569], ["Zr", 0.2738, 0.4734, 0.872], ["O", 0.4291, 0.6996, 0.8726], ["O", 0.9773, 0.958, 0.6433], ["O", 0.8393, 0.9017, 0.7058], ["O", 0.2666, 0.9594, 0.7182], ["O", 0.49, 0.0165, 0.9612], ["O", 0.6965, 0.8049, 0.8535], ["Ga", 0.1437, 0.0254, 0.7232], ["Zr", 0.9592, 0.2928, 0.8268], ["Zr", 0.2778, 0.7853, 0.8666], ["O", 0.7238, 0.8584, 0.7559], ["Zr", 0.5065, 0.7651, 0.9152], ["O", 0.6568, 0.9415, 0.9024], ["Zr", 0.2875, 0.2857, 0.6672], ["Zr", 0.3681, 0.5365, 0.7135], ["O", 0.8623, 0.8545, 0.9067], ["Zr", 0.482, 0.3369, 0.8271], ["Ga", 0.3271, 0.466, 0.945]]}, "definitions": "The barrier for holes is the channel's valence edge less the insulator's, and that for electrons is the insulator's conduction edge less the channel's. By our own rule, the glass's valence edge passes over one filled level for every 20 anions, which in oxides usually puts it 0.2 to 0.7 eV under the highest, and with nitrogen can put it further. Its conduction edge passes over up to as many empty levels that are spread over fewer than ten atoms.", "run_times": ["r²SCAN and HSE06 on the channel's crystal (4 atoms): 11 s on 16 vCPUs (Intel Xeon).", "melt, quench and vibrations of the glass with PET-MAD, 6 runs (116 atoms): 1,118 to 2,377 s each on 4 vCPUs (AMD EPYC, Intel Xeon).", "r²SCAN relaxation of the glass in the DFT code, 6 runs (116 atoms): 289 to 874 s each on 16 vCPUs (AMD EPYC, Intel Xeon).", "levels of the glass in the DFT code, once with HSE06 and twice with dielectric-dependent PBE0, 6 runs (116 atoms): 383 to 644 s each on 16 vCPUs (AMD EPYC, Intel Xeon).", "melt and quench of the insulator on the channel with PET-MAD, 10 runs (293 atoms): 792 to 1,807 s each on 16 vCPUs (AMD EPYC, Intel Xeon).", "r²SCAN relaxation of the stack in the DFT code, 10 runs (383 atoms): 392 to 703 s each on 16 vCPUs (AMD EPYC, Intel Xeon)."]}